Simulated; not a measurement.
{"formula": "SrAcScO4", "space_group": "I4mm", "property": "spin–orbit splittings at the band edges", "method": {"name": "r²SCAN with spin–orbit coupling", "program": "dft", "known_error": "In our tests on 11 semiconductors with no atom heavier than tellurium, r²SCAN's split-off energies were typically 5% under the measured ones (in Carrier and Wei, arXiv:cond-mat/0403409), while its gaps are usually too narrow, and its spin splittings have had only one test against measurement (Sakano et al., arXiv:1205.3005)."}, "notes": ["The bands, and so the gap, were made self-consistent with spin–orbit coupling, with no atom moved.", "Coordinates of k are in the reciprocal axes of the conventional cell.", "The remaining notes are on the crystal's structure and ground state.", "The gap in r²SCAN is typically 20 to 30% too narrow, by our tests."], "values": {"r²SCAN_gap_without_the_coupling_eV": 3.93, "r²SCAN_gap_with_the_coupling_eV": 3.88, "valence_top_at": "near k = (0.22, 0.01, 0)", "conduction_bottom_at": "zone-boundary point k = (0, 0, 1)", "valence_spin_splitting_meV": 110, "conduction_spin_splitting_meV": 0, "conduction_spin_splitting_coefficient_α_eV_Å": "under 0.05"}, "structure": {"cell": {"a": 4.051, "c": 12.913}, "sites": [["Sr", "2a", 0, 0, 0], ["Sc", "2a", 0, 0, 0.3649], ["Ac", "2a", 0, 0, 0.7153], ["O", "2a", 0, 0, 0.1873], ["O", "2a", 0, 0, 0.5267], ["O", "4b", 0, 0.5, 0.3518]], "relaxed_in": "r²SCAN", "starting_structure": "a calculated one from the Alexandria database"}, "ground_state": {"method": "r²SCAN", "program": "dft", "energy_above_hull_meV_per_atom": 32, "magnetic_order": "none"}, "notes_on_the_results": {"notes": ["Without the coupling, neither edge is a threefold level that lies clear of the other bands, so no split-off energy is given.", "Spins at the valence edge: the band's two branches lie 109 meV apart. The edge is a valley away from the k-points at which time reversal makes them meet, so it has no linear coefficient.", "Spins at the conduction edge: the band's two branches lie within 1 meV of each other. Near the zone-boundary point k = (0, 0, 1) they have no splitting that is linear in k, or one with a coefficient under 0.05 eV Å. The fit gives about 0.007, which is too small to be resolved here."]}, "run_times": {"this_property": ["r²SCAN+SOC single point with band energies (7 atoms, 100 k-points, with a search for the band edges over many further k-points): 45 s on 16 vCPUs (AMD EPYC)."]}}